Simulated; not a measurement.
{"formula": "RhSbSe", "space_group": "P2_13", "property": "Mössbauer parameters", "of": {"nucleus": "121Sb"}, "method": {"name": "r²SCAN", "program": "dft", "known_error": "In our tests its isomer shifts missed 16 measured ones by 0.5 mm/s on average, and its quadrupole couplings missed 83 measured ones of various elements, three of them Sb's, by 10% in the median."}, "notes": ["The parameters are for atoms at rest. Velocities are for the γ ray of 37.13 keV. The coupling is eQVzz, for the ground level's tabulated quadrupole moment Q of −543 mb (Stone, IAEA, INDC(NDS)-0833, 2021).", "The isomer shift is against InSb, from the density at the nucleus by a straight line that is fitted to the measured shifts of 16 sites. In our tests that line put InSb itself at +0.47 mm/s, and not at zero. How well it ranks similar crystals hasn't been tested.", "Spin–orbit coupling is left out, which can move the gradients at and beside Sb. In our tests it moved some heavy elements' by next to nothing, and Bi's in Bi₂Se₃ by over half."], "caution": "The crystal's structure or ground state is in some doubt; see the notes after the results.", "values": {"sites": {"Sb": {"isomer_shift_mm_per_s": -0.47, "quadrupole_coupling_mm_per_s": -16.35, "Vzz_1e21_V_per_m2": 37.3, "asymmetry": 0, "Vzz_axis": "along ⟨111⟩ (towards a neighbouring Se)"}}}, "structure": {"cell": {"a": 6.224}, "sites": [["Rh", "4a", 0.2539, 0.2539, 0.2539], ["Sb", "4a", 0.6271, 0.6271, 0.6271], ["Se", "4a", 0.8713, 0.8713, 0.8713]], "relaxed_in": "r²SCAN", "starting_structure": "a calculated one from the Materials Project"}, "ground_state": {"method": "r²SCAN", "program": "dft", "energy_above_hull_meV_per_atom": 0, "magnetic_order": "none"}, "notes_on_the_results": {"notes": ["By Löwdin's projections, Sb's valence shell holds 1.66 s and 3.03 p electrons, of which the p orbital along the axis of Vzz holds 0.78 electrons, and the two across it 1.13 each on average. These counts move charge from anions to cations, so they compare only between sites with like neighbours, and to about 0.03 electron. In our tests such counts followed large changes of a gradient, but not always those of about 10%. In a few test crystals an s electron was worth about −19 mm/s of shift, and a p electron +1.", "The remaining notes are on the crystal's structure and ground state.", "Without spin–orbit coupling, a narrow gap in r²SCAN of a compound of Sb, Te, Hg or Tl can be too wide as well as too narrow."]}, "run_times": {"this_property": ["r²SCAN single point with electric field gradients (12 atoms, 250 k-points): 15 s on 4 vCPUs (AMD EPYC).", "r²SCAN single point (12 atoms, 250 k-points): 24 s on 4 vCPUs (AMD EPYC).", "Together these used 2.6 vCPU-minutes."]}}